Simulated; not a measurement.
{"formula": "UCo2Ge2", "space_group": "C2/m", "property": "magnetic ground state among collinear orders", "method": {"name": "r²SCAN", "program": "dft", "known_error": "On compounds of Ce, Yb and the actinides in our tests, it told rightly whether a magnet has a net moment or is an antiferromagnet in 29 of 41, and gave moments to 30 of 43 that have no magnetic order."}, "notes": ["The moments are spins alone, and a site's is that within a sphere whose radius is about 0.4 of its atom's shortest bond.", "A label such as Co1 counts that element's sites, in the structure's order.", "The values with spin–orbit coupling rest on a further run, with no atom moved and the spins started along c. All the others leave it out.", "r²SCAN puts the magnetic metals Cr, Fe and Co too low in energy beside many of their compounds, so one that has been made can seem unstable, most of all where that element is among its competing phases.", "A partly filled 5f shell has several states in r²SCAN, and a calculation can end in one that is up to 0.1 eV per atom above the lowest, with another gap and another ranking of the magnetic orders. In our tests, r²SCAN's volumes for metals with moments on uranium ran from 4% too small to 7% too large. An order of the 5f electrons can distort a crystal far more here than it really does: in our tests it strained a cubic one by 3.5%.", "The moments on uranium are the spins alone, without the orbital moment, which opposes the spin and is usually as large or larger. The real moments on uranium, and their order, may be quite different, and in many such metals they vanish.", "DFT can miss strong correlation in the 5f bands of uranium, so the real states at the Fermi level may be quite different.", "r²SCAN can give a metal moments that are too large, or that the real one lacks, and can choose the wrong order."], "caution": "Some of these results are doubtful; see the notes after them.", "structure": {"cell": {"a": 5.707, "b": 5.959, "c": 9.235, "beta": 91.13}, "sites": [["U", "4i", 0.2447, 0, 0.758], ["Co", "4g", 0, 0.2566, 0], ["Co", "4i", 0.2186, 0, 0.3787], ["Ge", "4h", 0, 0.269, 0.5], ["Ge", "4i", 0.2476, 0, 0.1305]], "relaxed_in": "r²SCAN", "starting_structure": "a calculated one from the Materials Project"}, "values": {"magnetic_order": "antiferromagnetic", "kind_of_order_is_decided_in_this_method": true, "net_moment_μB_per_formula_unit": 0.0, "site_moments_μB": {"U": [2.04, -2.04], "Co1": [1.08, -1.08], "Co2": [0.64, -0.64]}, "with_spin_orbit": {"sizes_of_spin_moments_μB": {"U": 1.83, "Co": {"from": 0.62, "to": 1.07}}}, "without_it_on_the_same_k_points": {"sizes_of_spin_moments_μB": {"U": 2.04, "Co": {"from": 0.64, "to": 1.07}}}, "list_of_orders": [{"order": "spins opposed in none of the Co1–Co1 pairs at 2.92 Å, all of the Co1–U pairs at 3.06 Å, all of the U–U pairs at 5.54 Å and none of the Co1–U pairs at 7.27 Å", "energy_meV_per_magnetic_atom": -10.9}, {"order": "the ground state's order (spins opposed in half of the Co1–Co1 pairs at 2.92 Å, half of the Co1–U pairs at 3.06 Å, half of the U–U pairs at 5.54 Å and half of the Co1–U pairs at 7.27 Å)", "energy_meV_per_magnetic_atom": -3.6}, {"order": "spins opposed in none of the Co1–Co1 pairs at 2.92 Å, all of the Co1–U pairs at 3.06 Å, none of the U–U pairs at 5.54 Å and all of the Co1–U pairs at 7.27 Å", "energy_meV_per_magnetic_atom": 0}, {"order": "spins opposed in all of the Co1–Co1 pairs at 2.92 Å, half of the Co1–U pairs at 3.06 Å, all of the U–U pairs at 5.54 Å and half of the Co1–U pairs at 7.27 Å", "energy_meV_per_magnetic_atom": 36}]}, "ground_state": {"method": "r²SCAN", "program": "dft", "energy_above_hull_meV_per_atom": 64}, "notes_on_the_results": {"notes": ["By their coarse meshes of k-points, the list's energies can be several meV off.", "The crystal's relaxation began in space group P4/nmm with 10 atoms in the primitive cell, and didn't keep that symmetry.", "The crystal lies 64 meV per atom above another structure of this formula, a measured one (COD 1540087) in space group I4/mmm.", "Spins are opposed in all of the Co1–Co1 pairs at 2.85 Å and in none at 2.90 Å.", "This is the lowest state found from 14 collinear starts. The list's distances and energies, per U or Co atom, are from rougher runs with fewer k-points, on the structure relaxed from parallel spins. With the two compared states relaxed and with the full k-points, this state lies 16.8 meV per U or Co atom below the state that parallel spins led to. The order that is lowest in the list ends 6.0 meV per U or Co atom above this one. Some spins of a parallel start turned over by themselves, so there is no relaxed parallel state to compare with. One of the rougher runs did end with its spins parallel on U and Co1 with Co2 opposed (0.8 μB on Co), at +35 on the list's scale. The list leaves out further states, from +5.7 up.", "This order ends lower than in the list, after a relaxation that strains the crystal by up to 2.6% and shifts atoms by up to 0.19 Å."]}}